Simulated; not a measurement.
{"material": "amorphous SiO₂/largely crystalline HfO₂ with an oxide layer of 50% La and 50% Na", "family": "dipole layers between amorphous silica and largely crystalline hafnia", "design": {"dopant": "Na", "codopant": "La", "share": 50}, "added_cations_1e14_per_cm2": {"La": 3.63, "Na": 3.63}, "method": "Learned potentials made this structure. NEP89 quenched the two films, and PET-MAD relaxed them, and then, with every mass set to 25 u, melted the middle of the stack at 5000 K, held it at 3200 K for 4.5 ps, cooled it to 1400 K in 9 ps and then to 100 K, and relaxed it. r²SCAN at 500 eV (PAW, Γ point, dipole correction) then relaxed it for up to 12 steps, towards 0.12 eV/Å. Atoms tagged 0 stayed where the potentials put them, and those tagged 2 moved as one body. The undoped stacks' and crystalline oxides' values were calculated beforehand in the DFT code, with the same PAW files. A threshold shift is the vacuum step of a blank, which is the same stack with a layer of HfO₂, less this stack's.", "check_against_measurements": "This method missed its check: for six elements, differences between mean shifts were 0.32 V off, where 0.25 was allowed and predicting no change gives 0.44. That supports a large change's direction, and not its size. The other quantities are unchecked. No measured shift was compared for Na.", "limits": "There is no silicon channel, gate metal or fixed charge, and the layer was put at the interface by hand. The potentials have no explicit long-range electrostatics. PET-MAD's energies favour large dipoles more than r²SCAN's do, so it probably exaggerates differences between layers. The slab's free faces can set its gap. The melt's height is fixed by an assumed volume for each oxide, which the added thickness mostly repeats.", "note": "This is one small glass. Its step scatters from glass to glass by 0.6 to 1.2 V, depending on the layer, so only the mean of many is a prediction. A state's shares are as the DFT code divides it among the atoms, and another division would give other shares.", "zero_of_the_shifts": "The blank only adds HfO₂ to HfO₂, which should shift nothing, yet its vacuum step lies 0.26 ± 0.05 V from that of the stack with no layer, for an unknown cause. So the zero of these shifts is unsure by about that much, and those from the blank were mostly more negative than the measured ones.", "threshold_shift_of_all_cells_V": {"mean": -1.167, "standard_error": 0.083, "cells": 125, "mean_from_the_stack_with_no_layer": -0.897}, "r2SCAN": {"vacuum_step_hafnia_less_silica_eV": -1.164, "slab_gap_eV": 4.287, "highest_filled_state_shares": {"Si": 0.0, "O": 0.94, "Hf": 0.05, "Na": 0.0, "La": 0.0}, "lowest_empty_state_shares": {"Si": 0.0, "O": 0.43, "Hf": 0.54, "Na": 0.02, "La": 0.01}, "threshold_shift_V": -0.615, "largest_force_left_eV_per_angstrom": 0.373, "dopants": {"La": {"effective_coordination_number": 4.97, "oxygen_bond_angstrom": 2.417, "share_of_its_oxygens_on_Si": 0.47, "share_of_its_oxygens_on_Hf": 0.65}, "Na": {"effective_coordination_number": 3.71, "oxygen_bond_angstrom": 2.393, "share_of_its_oxygens_on_Si": 0.18, "share_of_its_oxygens_on_Hf": 0.94}}, "Si_O_Si_bridges": 43, "oxygens_on_one_Si": 10, "O_O_bonds": 0}, "structure_from_the_learned_potentials": {"cell_angstrom": [10.5, 10.5, 29.0], "elements": "Si O O Si O O O O O O O O O O Si O O O O Si O Si O Si O O O Si O O Si O Si Si O O O O O Si O O Si Si Si Si Si O O O O O O Si Si O O O Si Si Si Si O O O O O O Si Si O O O O O Hf O O Hf Hf O O O Hf Hf O Hf O Hf O O Hf O O O O O O O O O O Hf Hf O Hf O Hf Hf Hf O O Hf O O O O O O O O Hf O O O O O O Hf O O Hf O Hf Hf O Hf O Hf Hf Hf O O O O O O O Na Na La La O O La Na La O Na O", "tags": "0110000011001011011111110101001001100110111010111110011011000011000001101222211212122212221112222212212111211111211122111211212112221111222121221111111111111111", "positions_angstrom": [[5.218, 5.362, 8.079], [1.057, 7.171, 12.297], [9.46, 5.611, 10.301], [4.324, 3.213, 6.19], [1.137, 1.319, 6.006], [6.629, 0.207, 6.209], [0.399, 10.289, 8.16], [4.559, 6.758, 7.52], [1.99, 5.261, 9.591], [5.392, 4.102, 11.987], [2.836, 3.386, 5.548], [2.194, 7.564, 6.736], [0.979, 8.668, 10.158], [7.838, 1.337, 8.326], [1.683, 3.726, 9.245], [0.066, 3.47, 9.472], [4.456, 1.588, 6.319], [9.121, 9.528, 9.942], [7.591, 1.187, 10.858], [9.955, 2.459, 12.442], [3.2, 8.183, 11.462], [4.401, 9.828, 9.487], [3.616, 0.48, 10.294], [8.911, 5.176, 11.779], [0.028, 6.51, 5.588], [9.939, 1.004, 11.72], [10.154, 7.907, 7.741], [1.609, 8.529, 11.654], [5.563, 3.87, 5.314], [4.366, 4.037, 7.613], [2.414, 2.557, 13.051], [4.326, 9.26, 6.368], [7.028, 4.199, 6.016], [9.337, 4.477, 9.109], [8.147, 9.745, 12.543], [3.38, 8.829, 8.732], [7.637, 2.713, 6.224], [5.394, 9.009, 10.486], [2.826, 3.994, 13.682], [1.472, 2.885, 6.285], [4.987, 6.635, 11.831], [3.768, 2.039, 12.249], [4.047, 2.012, 10.605], [0.607, 7.782, 6.418], [5.9, 5.412, 11.251], [0.201, 0.11, 6.539], [8.716, 10.485, 11.242], [5.511, 5.431, 9.662], [1.948, 1.441, 14.096], [7.397, 5.75, 11.729], [5.301, 8.855, 13.199], [1.792, 2.91, 7.876], [9.182, 0.542, 6.228], [4.806, 8.277, 11.832], [7.198, 2.142, 9.585], [9.522, 5.233, 7.637], [5.559, 2.322, 9.969], [2.871, 3.018, 10.154], [10.381, 8.952, 8.973], [7.81, 1.194, 6.724], [5.103, 0.162, 6.76], [3.623, 8.076, 7.307], [7.911, 3.621, 9.336], [9.582, 5.481, 13.211], [5.194, 0.178, 8.368], [0.514, 9.245, 5.704], [6.644, 5.122, 7.311], [0.252, 3.848, 5.812], [9.777, 5.136, 6.05], [1.847, 10.314, 14.256], [1.022, 2.975, 12.256], [8.309, 4.967, 5.328], [1.614, 9.26, 17.564], [5.466, 8.373, 21.861], [5.467, 5.654, 21.677], [1.969, 6.908, 23.258], [1.968, 5.654, 21.677], [2.322, 6.546, 15.21], [0.334, 3.228, 17.712], [5.464, 1.653, 23.25], [7.107, 9.437, 20.054], [3.714, 0.36, 23.615], [9.587, 1.493, 18.405], [7.215, 9.49, 22.147], [0.216, 4.245, 22.164], [1.963, 3.128, 21.868], [4.461, 1.046, 16.057], [7.212, 2.8, 23.684], [8.962, 1.653, 23.252], [8.965, 3.131, 21.871], [9.256, 9.298, 18.024], [9.181, 4.498, 15.033], [3.752, 4.477, 19.942], [7.215, 8.054, 23.68], [1.959, 0.404, 21.663], [8.97, 5.659, 21.683], [8.962, 0.406, 21.664], [1.968, 8.375, 21.86], [2.259, 4.384, 17.74], [0.213, 2.799, 23.686], [5.464, 0.402, 21.662], [6.179, 4.962, 18.168], [3.715, 4.243, 22.157], [7.789, 1.89, 17.218], [0.513, 4.012, 19.635], [4.513, 3.7, 18.025], [3.717, 8.056, 23.679], [2.012, 5.47, 19.478], [2.604, 4.635, 15.64], [0.011, 10.435, 16.93], [8.504, 6.124, 15.919], [3.167, 7.087, 18.711], [5.466, 6.906, 23.259], [5.887, 2.426, 16.938], [8.919, 3.519, 16.929], [0.535, 9.814, 15.059], [7.212, 0.358, 23.619], [3.719, 5.611, 23.632], [3.684, 9.577, 20.005], [0.239, 9.73, 20.101], [4.445, 5.229, 16.335], [3.716, 9.491, 22.143], [4.326, 1.927, 19.065], [5.816, 0.92, 14.613], [7.216, 5.611, 23.637], [0.733, 7.004, 19.577], [8.966, 8.377, 21.869], [8.48, 0.476, 16.048], [8.813, 10.461, 19.546], [5.466, 3.127, 21.865], [0.224, 5.612, 23.64], [1.962, 1.653, 23.251], [0.568, 4.22, 15.81], [5.322, 0.252, 19.386], [6.526, 5.65, 16.3], [9.286, 2.577, 13.92], [0.217, 9.493, 22.145], [0.211, 0.358, 23.62], [8.968, 6.91, 23.265], [1.87, 8.628, 19.386], [7.215, 4.245, 22.162], [7.148, 1.202, 19.003], [3.713, 2.8, 23.68], [0.22, 8.056, 23.679], [1.646, 9.746, 12.727], [3.21, 10.023, 15.121], [8.897, 3.517, 11.715], [5.994, 7.529, 15.947], [2.185, 1.74, 19.883], [0.288, 7.352, 14.425], [3.674, 7.912, 16.444], [2.603, 5.618, 11.742], [7.084, 4.199, 14.853], [1.214, 1.564, 17.217], [6.653, 2.615, 13.276], [5.213, 6.616, 19.709], [7.078, 9.353, 14.577], [4.982, 10.172, 17.434], [9.075, 7.199, 19.696], [3.533, 2.775, 16.248]]}, "structure_after_r2SCAN": {"cell_angstrom": [10.5, 10.5, 29.0], "elements": "Si O O Si O O O O O O O O O O Si O O O O Si O Si O Si O O O Si O O Si O Si Si O O O O O Si O O Si Si Si Si Si O O O O O O Si Si O O O Si Si Si Si O O O O O O Si Si O O O O O Hf O O Hf Hf O O O Hf Hf O Hf O Hf O O Hf O O O O O O O O O O Hf Hf O Hf O Hf Hf Hf O O Hf O O O O O O O O Hf O O O O O O Hf O O Hf O Hf Hf O Hf O Hf Hf Hf O O O O O O O Na Na La La O O La Na La O Na O", "tags": "0110000011001011011111110101001001100110111010111110011011000011000001101222211212122212221112222212212111211111211122111211212112221111222121221111111111111111", "positions_angstrom": [[5.218, 5.362, 8.079], [0.704, 7.674, 12.444], [9.428, 5.585, 10.254], [4.324, 3.213, 6.19], [1.137, 1.319, 6.006], [6.629, 0.207, 6.209], [0.399, 10.289, 8.16], [4.559, 6.758, 7.52], [1.8, 5.28, 9.584], [5.534, 3.982, 11.922], [2.836, 3.386, 5.548], [2.194, 7.564, 6.736], [1.01, 8.699, 10.096], [7.838, 1.337, 8.326], [1.622, 3.73, 9.239], [0.0, 3.399, 9.415], [4.456, 1.588, 6.319], [9.081, 9.494, 9.872], [7.506, 1.174, 10.806], [9.934, 2.445, 12.277], [3.022, 8.084, 11.551], [4.37, 9.846, 9.498], [3.535, 0.542, 10.162], [8.829, 5.157, 11.707], [0.028, 6.51, 5.588], [9.878, 0.991, 11.57], [10.154, 7.907, 7.741], [1.526, 8.771, 11.631], [5.563, 3.87, 5.314], [4.366, 4.037, 7.613], [2.386, 2.624, 12.788], [4.326, 9.26, 6.368], [7.028, 4.199, 6.016], [9.304, 4.445, 9.07], [8.09, 9.694, 12.399], [3.38, 8.829, 8.732], [7.637, 2.713, 6.224], [5.223, 9.034, 10.639], [2.803, 4.098, 13.294], [1.472, 2.885, 6.285], [4.816, 6.516, 11.795], [3.763, 2.004, 12.14], [4.025, 2.049, 10.501], [0.607, 7.782, 6.418], [5.84, 5.382, 11.245], [0.201, 0.11, 6.539], [8.648, 10.475, 11.133], [5.539, 5.422, 9.643], [1.861, 1.658, 13.955], [7.352, 5.817, 11.717], [5.073, 8.576, 13.361], [1.792, 2.91, 7.876], [9.182, 0.542, 6.228], [4.629, 8.146, 11.905], [7.149, 2.16, 9.542], [9.522, 5.233, 7.637], [5.517, 2.342, 9.84], [2.866, 3.09, 10.107], [10.381, 8.952, 8.973], [7.81, 1.194, 6.724], [5.103, 0.162, 6.76], [3.623, 8.076, 7.307], [7.866, 3.63, 9.284], [9.774, 5.434, 13.0], [5.194, 0.178, 8.368], [0.514, 9.245, 5.704], [6.644, 5.122, 7.311], [0.252, 3.848, 5.812], [9.777, 5.136, 6.05], [1.906, 10.535, 13.985], [0.97, 3.004, 11.994], [8.309, 4.967, 5.328], [1.821, 8.953, 17.003], [5.673, 8.003, 21.285], [5.674, 5.284, 21.101], [2.176, 6.538, 22.683], [2.175, 5.285, 21.101], [2.478, 6.472, 14.686], [0.614, 3.005, 17.317], [5.671, 1.283, 22.674], [7.263, 9.076, 19.445], [3.921, -0.01, 23.039], [9.829, 1.213, 17.992], [7.422, 9.121, 21.571], [0.423, 3.876, 21.589], [2.17, 2.758, 21.292], [4.539, 0.974, 15.899], [7.42, 2.43, 23.108], [9.17, 1.283, 22.677], [9.173, 2.761, 21.296], [9.437, 9.013, 17.447], [9.416, 4.435, 14.827], [3.967, 4.05, 19.434], [7.422, 7.685, 23.105], [2.166, 0.034, 21.088], [9.177, 5.289, 21.107], [9.17, 0.036, 21.088], [2.175, 8.005, 21.285], [2.527, 4.115, 17.305], [0.421, 2.43, 23.11], [5.671, 0.032, 21.087], [6.413, 4.863, 17.869], [3.923, 3.873, 21.581], [8.021, 1.77, 16.882], [0.722, 3.76, 19.19], [4.785, 3.622, 17.546], [3.924, 7.686, 23.104], [2.264, 5.222, 18.995], [2.829, 4.6, 15.268], [0.266, 10.256, 16.584], [8.811, 6.028, 15.863], [3.409, 6.79, 18.266], [5.674, 6.537, 22.684], [6.209, 2.456, 16.497], [9.19, 3.372, 16.655], [0.606, 9.858, 14.662], [7.42, -0.012, 23.044], [3.926, 5.241, 23.056], [3.909, 9.269, 19.429], [0.437, 9.397, 19.51], [4.666, 5.219, 16.003], [3.924, 9.121, 21.567], [4.493, 1.518, 18.114], [5.895, 0.745, 14.437], [7.424, 5.242, 23.061], [0.922, 6.69, 18.966], [9.174, 8.008, 21.293], [8.641, 0.375, 15.694], [8.991, 10.12, 19.011], [5.673, 2.757, 21.29], [0.431, 5.242, 23.064], [2.17, 1.283, 22.676], [0.817, 4.129, 15.503], [5.569, -0.127, 18.806], [6.801, 5.587, 16.038], [9.427, 2.531, 13.807], [0.425, 9.123, 21.569], [0.418, -0.012, 23.044], [9.176, 6.54, 22.689], [2.084, 8.303, 18.817], [7.423, 3.875, 21.586], [7.343, 0.939, 18.584], [3.921, 2.431, 23.105], [0.428, 7.686, 23.103], [1.829, 10.152, 12.402], [3.239, 10.182, 14.849], [8.788, 3.494, 11.659], [6.301, 7.43, 15.685], [2.48, 1.375, 19.282], [0.292, 7.442, 14.638], [3.971, 7.867, 15.737], [1.924, 5.806, 11.817], [7.347, 4.284, 14.56], [1.567, 1.328, 16.926], [6.656, 2.535, 13.227], [5.527, 6.612, 19.253], [7.201, 9.3, 14.479], [5.342, 9.798, 16.893], [9.255, 6.733, 18.761], [3.875, 2.793, 15.592]]}, "run_times": ["melt and quench of 2 cells with the learned potential PET-MAD, 64 runs (160 atoms): 2,275 to 6,032 s each on 4 vCPUs (AMD EPYC, Intel Xeon).", "r²SCAN relaxation, 125 runs (160 atoms): 146 to 963 s each on 16 vCPUs (AMD EPYC, Intel Xeon).", "HSE06 single point, 4 runs (160 atoms): 442 to 851 s each on 16 vCPUs (AMD EPYC, Intel Xeon)."]}